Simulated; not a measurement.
{"formula": "BaSr3Au3", "space_group": "Cmcm", "property": "optical response and colour of a metal", "method": {"name": "r²SCAN", "program": "dft", "known_error": "In our tests on 21 metals, its reflectance near 633 nm missed the measured one by 4 percentage points in the median, but by 19 to 28 in copper, TiN and AuAl₂, and in an earlier test by 38 in VN."}, "notes": ["The spectrum is that of independent particles, without local fields or spin–orbit coupling. The free electrons' damping isn't calculated, but taken as 0.1 eV. The transitions between bands are smeared by 0.1 eV, and their lifetimes, which would smooth peaks and dips, are left out.", "A reflectance is a flat surface's at normal incidence, and the colour is that of its mirror reflection in daylight. They and ε are means over polarisations. The film is free-standing and has that mean ε, and the sunlight is AM1.5G. The sphere is far smaller than the wavelength, and a value for a range is a mean over photon energy. The dip is the lowest clear local minimum from 390 to 750 nm, and its place is only rough.", "r²SCAN puts the filled d bands of Au too high, so any transitions from them begin too low, in a true metal by some tenths of an eV.", "The lowest plasmon is taken as the first energy at which ε₁ rises through zero with an ε₂ under 2, or under 5 if that zero is sharp. The strongest peak of energy loss can lie far higher."], "structure": {"cell": {"a": 12.882, "b": 12.805, "c": 6.353}, "sites": [["Ba", "4c", 0, 0.1289, 0.25], ["Sr", "4c", 0, 0.618, 0.25], ["Sr", "8g", 0.2437, 0.3705, 0.25], ["Au", "4c", 0, 0.376, 0.25], ["Au", "8g", 0.2488, 0.6197, 0.25]], "relaxed_in": "r²SCAN", "starting_structure": "a calculated one from the Alexandria database"}, "values": {"unscreened_plasma_energy_of_free_electrons_eV": 2.29, "least_unscreened_plasma_energy_over_polarisations_eV": 1.96, "polarisation_of_plasmon_and_onset": "along c", "lowest_plasmon_eV": 3.34, "interband_onset_eV": null, "width_of_clear_window_above_plasmon_eV": 0.0, "reflectance_percent": {"450 nm": 63, "550 nm": 59, "633 nm": 63, "650 nm": 64}, "permittivity_at_633_nm": {"ε1": -7.0, "ε2": 7.8}, "dip_in_reflectance": {"wavelength_nm": 520, "reflectance_percent": 59}, "interband_ε2": {"0.5 eV": 50, "0.75 eV": 29, "1 eV": 27, "1.25 eV": 24, "1.5 eV": 17, "2 eV": 7.5, "3 eV": 1.5, "5 eV": 4.3}, "plasmonic_quality_−ε1/ε2_at_633_nm": 0.9, "colour_CIELAB": {"L*": 82, "a*": 2, "b*": -2, "C*": 3}, "sunlight_absorbed_by_an_opaque_piece_percent": 39, "daylight_through_a_10_nm_film_percent": 51, "width_of_hyperbolic_range_eV": 0.0, "absorption_of_a_small_sphere_in_water_um2_per_um3": {"400 to 700 nm": 63, "700 to 1350 nm": 7.0}, "mean_interband_ε2_from_800_to_2500_nm": 28}, "ground_state": {"method": "r²SCAN", "program": "dft", "energy_above_hull_meV_per_atom": 74, "magnetic_order": "none"}, "notes_on_the_results": {"notes": ["The free electrons' plasma energy is 2.29 eV (2.0 along a, 2.0 along b and 2.8 along c). The plasmon is given for light polarised along c, where the crystal conducts best. With the transitions between bands, the lowest plasmon lies at 3.34 eV, where that polarisation's ε₁ rises through zero and ε₂, with the free electrons' part, is 1.0. By axis, the lowest plasmons are: 3.31 eV (a zero at 0.95 eV is too damped) along a, 3.36 eV along b and 3.34 eV along c.", "Up to 8 eV, the mean ε₂ of the transitions between bands has local peaks of 4.6 at 4.2 eV and 4.4 at 5.0 eV. For light polarised along c, the ε₂ of the transitions between bands is already over 1 at 0.3 eV, the lowest energy that is looked at, so no onset is given. It is over 1 at the plasmon, so no clear window, in which it would stay under 1, opens there.", "At 633 nm, depending on the polarisation, it reflects 63% along a, 62% along b and 64% along c, a contrast of 2 points.", "Between 0.5 and 5 eV, a small sphere of it in water absorbs with its most prominent peak at 2.85 eV, where its cross-section for each volume is 139 μm² per μm³ and ε is −3.0 + 1.7i for the polarisation that absorbs most. The sphere's plasmon needs ε₁ near −3.5 and a small ε₂.", "From 5.38 eV to 6.13 eV, ε₁ is negative for one polarisation and positive for another, and that is the widest of several such stretches. But to count as hyperbolic it has to be larger in size than ε₂ in both, and no such range is 0.05 eV wide. Within that stretch it comes nearest at 5.60 eV, where ε is −0.48 + 3.8i along a, 0.55 + 4.3i along b and 0.51 + 3.9i along c."]}, "run_times": {"this_property": ["r²SCAN single point with independent-particle optics (14 atoms, 128 k-points, 276 bands, k·p interpolation between the k-points): 11 min on 4 vCPUs (Intel Xeon)."]}}